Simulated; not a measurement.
{"property": "XPS core-level shifts at a defect", "host": "α-Al₂O₃", "formula": "Al2O3", "space_group": "R-3c", "defect": "an interstitial O", "symbol": "O_i(-2)", "charge": -2, "series": ["Core-level shifts of the host's atoms around native defects in α-Al₂O₃"], "method": "Every value is calculated by DFT, and not measured, in the plane-wave PAW program VASP 6.6.1. The cell has 190 sites, on a lattice from r²SCAN in our DFT code, with one mean-value k-point, a cutoff of 410 eV and the PAW files Al_GW and O. The start is the lowest state of this charge in an earlier search of many sites, shapes and spins, in r²SCAN and HSE06. Its relaxation is in the meta-GGA r²SCAN, as a closed shell. That state's bonds, charges and core levels are used to choose at most three atoms, within 5.5 Å of the defect. On that structure, r²SCAN, the screened hybrid HSE06 and the GGA PBEsol give each one's binding energy as the difference of two total energies (ΔSCF), without and with a whole core hole. Its electron leaves the cell, the valence electrons relax, and the atoms and the other core electrons are held. The hole has no spin, and there is no spin–orbit coupling. Such an energy holds a constant of the PAW file, so only its shift is given, from a reference in the same supercell. Our own code aligns each cell with the perfect one by its far atoms' core levels, and takes out the potential of a charged defect's images, as Kumagai and Oba's point charges (Phys. Rev. B 89, 195205) in the crystal's calculated static permittivity. Bader charges are from critic2, with the smooth valence density summed in the whole density's basins, so they can differ from all-electron ones. The warm-ups start from neutral atoms' density, which in a charged cell draws a harmless warning from VASP's mixer (BRMIX).", "definitions": "A positive shift is to a higher binding energy. It's that between two peaks of one sample, with one Fermi level, in the limit of few defects. A defect that moves the Fermi level also moves all the peaks together, which isn't counted. A charged defect's own potential is counted, with no screening by free carriers or by a nearby defect of the other sign. The initial-state part is from the Kohn–Sham core level in the ground state, and the screening part is the rest, which is negative where the electrons screen the hole better than at the reference. The final state is the one that an SCF with a closed shell reached, and there are no satellites, widths or intensities. Few atoms lie beside a dilute defect, so a shift doesn't show that its peak could be seen. A small v is a vacancy.", "lab_check": "This method missed its lab check, whose mark was a mean miss of 25%. On 36 shifts of a host's atom with one or two known bonds changed, r²SCAN's mean miss was 0.63 eV, or 56% of the measured shifts' mean size (59% in HSE06 and 52% in PBEsol). Of the 34 that were measured at 0.3 eV or more, it gave 33 the right sign and 1 almost no shift, but it gave the smaller shift of Si–H in silicon the wrong sign. All are lines of O, C, Si, Ge or As, so no metal's line was checked, and none was measured at a lone defect in a bulk crystal. They are of the same bond at a surface, at an interface or in a film, where its strain, screening and charge differ. Our shift was too large in 13 of the 14 where our defect was charged (mostly O–H), and too small in 15 of the 22 where it was neutral. On 6 shifts between two forms of a guest, mostly in heavily doped or implanted samples, r²SCAN's mean miss was 2.55 eV (89%), with every sign right. Most of that miss is from two shifts in SiO₂ between forms of opposite charge, which it made about 2.5 times too large.", "known_error": "In our tests in r²SCAN, a cell about twice as large moved 35 shifts at 16 charged defects by a mean 0.02 eV (1.5% of their mean size) and at most 0.08, and 12 shifts at 6 neutral ones by a mean 0.04 eV (6%) and at most 0.15, at a deep defect in silicon. A cutoff of 600 eV with harder PAW files for the light elements moved 20 shifts by a mean 0.01 eV (0.7%). Like atoms' core levels in the perfect cells differ by up to 0.04 eV, and mostly by under 0.01, so a shift of under 0.1 eV means little. Searching 61 defects again, with three times the random moves, found a lower state at 7 of their 183 stable charges (4%).", "notes": ["In our tests on a few gas molecules, the frozen core of this PAW file for Al put two Al 2p shifts a mean 0.15 eV (12%) off all-electron ΔSCF's in PySCF."], "lines": [{"line": "O 1s", "atom": "O1", "which": "part of the defect itself, on no site of O's own or sharing one", "neighbours_in_r²SCAN": "4 Al at 1.86 to 1.94 Å and 3 O at 2.15 to 2.28 Å", "Bader_charge_in_r²SCAN_e": -1.66, "against": "the line of O in the perfect crystal", "shift_eV": {"r²SCAN": -2.05, "HSE06": -2.01, "PBEsol": -1.95}, "agreement_between_methods": "The three methods agree on the sign. They span 0.10 eV, or 5% of their mean size.", "parts_in_r²SCAN_eV": {"initial_state": -2.06, "screening": 0.01}, "alignment_and_images_included_in_r²SCAN_eV": -0.56, "reference_sites_in_r²SCAN": [{"neighbours": "4 Al at 1.86 to 1.97 Å", "Bader_charge_e": -1.67}]}, {"line": "Al 2p", "atom": "Al7", "which": "the Al whose bonds the defect changes most, or one of several such, which is on or near a site of its own, 1.9 Å from the nearest part of the defect", "neighbours_in_r²SCAN": "7 O at 1.82 to 2.36 Å", "Bader_charge_in_r²SCAN_e": 2.51, "against": "the line of Al in the perfect crystal", "shift_eV": {"r²SCAN": -0.58, "HSE06": -0.54, "PBEsol": -0.59}, "agreement_between_methods": "The three methods agree on the sign. They span 0.05 eV, or 9% of their mean size.", "parts_in_r²SCAN_eV": {"initial_state": -0.53, "screening": -0.05}, "alignment_and_images_included_in_r²SCAN_eV": -0.53, "reference_sites_in_r²SCAN": [{"neighbours": "6 O at 1.86 to 1.97 Å", "Bader_charge_e": 2.51}]}, {"line": "Al 2p", "atom": "Al17", "which": "of the Al at and around the defect, the one with the largest initial-state shift, which is on or near a site of its own, 3.9 Å from the nearest part of the defect", "neighbours_in_r²SCAN": "6 O at 1.78 to 2.09 Å", "Bader_charge_in_r²SCAN_e": 2.5, "against": "the line of Al in the perfect crystal", "shift_eV": {"r²SCAN": -0.92, "HSE06": -0.91, "PBEsol": -0.89}, "agreement_between_methods": "The three methods agree on the sign. They span 0.03 eV, or 3% of their mean size.", "parts_in_r²SCAN_eV": {"initial_state": -0.92, "screening": 0.0}, "alignment_and_images_included_in_r²SCAN_eV": -0.49, "reference_sites_in_r²SCAN": [{"neighbours": "6 O at 1.86 to 1.97 Å", "Bader_charge_e": 2.51}]}], "structure_in_r²SCAN": {"shape": "One O lies between the sites, with 4 Al at 1.86 to 1.94 Å and 3 O at 2.15 to 2.28 Å. One O lies between the sites, with 4 Al at 1.86 to 1.94 Å and 4 O at 2.15 to 2.42 Å. A 4-fold site of O is empty, 1.12 Å from the O and 1.11 Å from the O. Those two atoms are 2.15 Å apart.", "largest_force_eV_per_Å": 0.02, "triplet_above_the_closed_shell_at_this_structure_and_k_point_eV": 6.67, "nearest_and_most_shifted_atoms": {"columns": "atom, x, y and z (Å from the defect's middle), Bader charge (e), and initial-state shift (eV; Al 2p and O 1s) from its own site in the perfect crystal, or for one of the defect's own atoms from its reference", "rows": ["O1 -0.099 -0.531 -0.937 -1.66 -2.06", "O2 -0.098 0.528 0.937 -1.66 -2.06", "Al3 -0.650 1.267 -0.679 +2.51 -0.53", "Al4 -0.652 -1.271 0.677 +2.51 -0.53", "Al5 1.646 0.075 1.412 +2.50 -0.63", "Al6 1.648 -0.076 -1.412 +2.50 -0.62", "Al7 -0.618 1.230 2.671 +2.51 -0.53", "Al8 -0.617 -1.234 -2.675 +2.51 -0.50", "O9 1.160 -1.622 -2.351 -1.67 -1.12", "O10 1.156 1.623 2.353 -1.67 -1.12", "O11 -1.699 0.203 -2.381 -1.66 -1.55", "O12 -1.702 -0.203 2.380 -1.66 -1.55", "O13 0.731 -1.390 2.160 -1.67 -0.70", "O14 0.733 1.391 -2.161 -1.67 -0.70", "O15 2.332 1.247 0.012 -1.68 -0.43", "O16 2.332 -1.247 -0.011 -1.68 -0.43", "Al17 1.659 2.801 3.594 +2.50 -0.92", "O18 -2.222 -1.382 -4.396 -1.66 -1.13", "O19 -2.220 1.393 4.398 -1.66 -1.12"]}, "primitive_cell_Å": ["-4.7596 0.0000 0.0000", "2.3798 -4.1219 0.0000", "-2.3798 1.3740 4.3321"], "supercell_matrix": [[-2, -3, -1], [0, 2, -1], [3, 0, -1]], "nearest_image_Å": 12.7}, "run_times": ["r²SCAN relaxation in VASP, with core levels and a triplet's single point (191 atoms): 484 s on 16 vCPUs (AMD EPYC).", "r²SCAN relaxation of the perfect cell in VASP, with core levels and Bader charges (190 atoms): 284 s on 16 vCPUs (AMD EPYC).", "r²SCAN single point in VASP, and its Bader charges in critic2, 2 runs (190 to 191 atoms): 200 to 226 s each on 16 vCPUs (AMD EPYC, Intel Xeon).", "r²SCAN single points without a core hole and with each, in VASP, from a semilocal warm-up, 3 runs (190 to 191 atoms): 305 to 582 s each on 16 vCPUs (AMD EPYC, Intel Xeon).", "HSE06 single point without a core hole, in VASP, from a semilocal warm-up, 2 runs (190 to 191 atoms): 979 to 1,314 s each on 16 vCPUs (AMD EPYC).", "HSE06 single point with a core hole, in VASP, from a semilocal warm-up, 5 runs (190 to 191 atoms): 1,090 to 1,403 s each on 16 vCPUs (AMD EPYC, Intel Xeon).", "PBEsol single points without a core hole and with each, in VASP, from a semilocal warm-up, 3 runs (190 to 191 atoms): 177 to 343 s each on 16 vCPUs (AMD EPYC).", "PBEsol single point without a core hole, in VASP, from a semilocal warm-up (190 atoms): 63 s on 16 vCPUs (Intel Xeon)."]}